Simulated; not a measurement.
{"formula": "IrSeCl", "space_group": "P3m1", "property": "Bader charges", "method": {"name": "r²SCAN+rVV10, with Bader's analysis of the density", "program": "our DFT code", "known_error": "In our tests on over 100 crystals, our DFT code's and VASP's mean charges of an element differed by 0.01 e in the median, and by about 0.3 e at most, in perchlorates, where our DFT code's match a calculation with all the electrons."}, "notes": ["A Bader charge is not an oxidation state: in a salt it's usually smaller, and in an alloy it also counts how the atoms share the space.", "Our own script averages the atoms' charges, and gives any maximum of the density on a bond between two like atoms of a non-metal or metalloid to those atoms.", "The values leave out spin–orbit coupling.", "The remaining notes are on the crystal's structure and ground state.", "In our tests on compounds of Rh, Ir, Pd, Pt or Au with oxygen or a halogen, the gap in r²SCAN+rVV10 was typically 30 to 50% narrower than HSE06's, which may itself be too wide.", "With spin–orbit coupling a gap in r²SCAN+rVV10 is usually too narrow, so it needn't be nearer the real one than the gap without."], "structure": {"cell": {"a": 3.564, "c": 5.739}, "sites": [["Ir", "1a", 0, 0, 0], ["Se", "1b", "1/3", "2/3", 0.2178], ["Cl", "1c", "2/3", "1/3", 0.7426]], "relaxed_in": "r²SCAN+rVV10", "starting_structure": "a calculated one from the Alexandria database"}, "values": {"mean_charges_e": {"Ir": 0.44, "Se": 0.02, "Cl": -0.46}, "mean_basin_volumes_Å3": {"Ir": 17.0, "Se": 23.1, "Cl": 23.1}}, "ground_state": {"method": "r²SCAN+rVV10", "program": "our DFT code", "energy_above_hull_meV_per_atom": 28, "magnetic_order": "none"}, "run_times": {"this_property": ["Our DFT code, r²SCAN+rVV10 single point with Bader charges (3 atoms, 756 k-points): 6 s on 4 vCPUs (AMD EPYC)."]}}